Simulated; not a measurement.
{"formula": "MoFeGa", "space_group": "P-62m", "property": "electric field gradients and quadrupole couplings", "method": {"name": "r²SCAN", "program": "dft", "known_error": "In our tests on 74 crystals, none a known magnet or with a U, 83 quadrupole couplings lay typically 10% from the measured ones, but small ones can be far off, and in four salts with nearly degenerate d orbitals Fe's Mössbauer splittings were mostly 1.6 to 3 times too large."}, "notes": ["The gradients are for atoms at rest. Vzz is the tensor's principal value of largest size. A coupling is the size of eQVzz/h, for the isotope's tabulated quadrupole moment Q (Stone, IAEA, INDC(NDS)-0833, 2021). A site's number counts its element's sites in the structure's order.", "The gradients are those of the magnetic state, whose order, uneven filling of the orbitals or slight distortion can give a site a gradient or an asymmetry that the structure's symmetry forbids. Where it makes a site's atoms differ, the largest is given. An NQR line leaves out the hyperfine field of that order, which would split it.", "The remaining notes are on the crystal's structure and ground state.", "r²SCAN puts the magnetic metals Cr, Fe and Co too low in energy beside many of their compounds, so one that has been made can seem unstable, most of all where that element is among its competing phases.", "r²SCAN can give a metal moments that are too large, or that the real one lacks, and can choose the wrong order."], "caution": "Some of these results are doubtful; see the notes after them.", "structure": {"cell": {"a": 7.143, "c": 2.785}, "sites": [["Mo", "3f", 0.3575, 0, 0], ["Fe", "1a", 0, 0, 0], ["Fe", "2d", "1/3", "2/3", 0.5], ["Ga", "3g", 0.696, 0, 0.5]], "relaxed_in": "r²SCAN", "starting_structure": "a calculated one from the Alexandria database"}, "values": {"sites": {"Mo": {"Vzz_1e21_V_per_m2": -8.36, "asymmetry": 0.75, "isotope": "95Mo", "quadrupole_coupling_size_MHz": 4.45, "highest_NQR_line_MHz": 1.23}, "Fe1": {"Vzz_1e21_V_per_m2": 5.94, "asymmetry": 0.0}, "Fe2": {"Vzz_1e21_V_per_m2": 1.69, "asymmetry": 0.0}, "Ga": {"Vzz_1e21_V_per_m2": 7.43, "asymmetry": 0.23, "Vzz_axis": "towards a neighbouring Ga", "isotope": "69Ga", "quadrupole_coupling_size_MHz": 30.7, "highest_NQR_line_MHz": 15.5}}}, "ground_state": {"method": "r²SCAN", "program": "dft", "energy_above_hull_meV_per_atom": 186, "magnetic_order": "antiferromagnetic"}, "notes_on_the_results": {"notes": ["By Löwdin's projections, Ga's p orbital along the axis of Vzz holds 0.74 electrons, and the two across it 0.91 each on average. These counts move charge from anions to cations, so they compare only between sites with like neighbours, and to about 0.03 electron. In our tests an imbalance of under 0.2 electron followed the gradient poorly.", "At Mo, Fe1 and Fe2, a coarser mesh of k-points may change the gradient by up to a quarter, or by 0.04 × 10²¹ V/m² where it is small.", "The remaining notes are on the crystal's structure and ground state.", "In its magnetic order, a distortion shifts atoms by up to 0.08 Å, which is averaged out in the structure that is given."]}, "run_times": {"this_property": ["r²SCAN single point with electric field gradients, 2 runs (18 atoms, spin-polarised): 2.9 min (441 k-points) and 6.2 min (972 k-points) on 16 vCPUs.", "r²SCAN single point (18 atoms, 441 k-points, spin-polarised): 92 s on 16 vCPUs (AMD EPYC).", "Together these used 2.8 vCPU-hours."]}}